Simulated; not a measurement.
{"title": "NH₃ breaking the last Si–O back bond of (*O)SiF₃, on amorphous SiO₂ with 4.1 OH per nm² (after 2 HF), at site 1", "sort": "cleavage of the last back bond", "process": "chemical etching, by neutral molecules or atoms in a vacuum, with no ions, light or solvent", "equation": "(*O)SiF₃ + NH₃(g) → *OH + SiF₃(NH₂)(g)", "notation": "A star marks an atom that is bound to the rest of the solid, a dot a dangling bond, and (g) one molecule or atom in the gas.", "surface": "amorphous SiO₂ with 4.1 OH per nm². On the reacting Si atom, F took the place of OH. The surface had already been through (*O)₃SiF + HF(g) → (*O)₂SiF₂ + *OH. Then came (*O)₂SiF₂ + HF(g) → (*O)SiF₃ + *OH. Each earlier step gave the lowest such product that a search found, whatever its barrier. The values are those of this slab's site 1 alone, and a glass's other sites can differ widely, even with the same formula.", "molecules": ["NH₃, ammonia"], "series": [{"series": "A molecule breaks one of a surface atom's bonds (the proton's relay: none; the surface: amorphous SiO₂ with 4.1 OH per nm²; the site: 1; the bond: to *O (a back bond); the atom's end groups: F₃; the atom's bonds to the solid: 1; the earlier steps: 2 × HF)", "what_changes": "the etchant", "here": "NH₃"}, {"series": "A molecule breaks one of a surface atom's bonds (the etchant: NH₃; the proton's relay: none; the atom's end groups: F₃; the atom's bonds to the solid: 1; the earlier steps: 2 × HF; the kind of bond: one to the solid)", "what_changes": "the surface and its site", "here": "amorphous SiO₂ with 4.1 OH per nm²; site 1; (*O)SiF₃; bond to *O (a back bond)"}, {"series": "A molecule breaks one of a surface atom's bonds (the etchant: NH₃; the proton's relay: none; the surface: amorphous SiO₂ with 4.1 OH per nm²; the site: 1; the atom's end groups at first: F; the kind of bond: one to the solid; the earlier steps' gas: HF)", "what_changes": "the number of earlier steps on that atom", "here": "2, (*O)SiF₃, bond to *O (a back bond)"}], "method": {"slab": "The slab was cut from a glass that the learned potential PET-MAD-S 1.6 quenched from the melt, and that r²SCAN+rVV10 relaxed to zero stress. Its lower part is held, and the cut bonds there are capped with H or OH. That potential chose which silanols to condense, and annealed the top, and r²SCAN+rVV10 then chose among several forms. For this record DFT relaxed all but the 34 held atoms of the slab's 104 (Si₂₉H₁₃O₅₉F₃), in a periodic cell of 12.05 by 12.04 Å at 91° (1.45 nm²) that is 27.5 Å high. The cell's sides and the held atoms' places were set beforehand, with our DFT code, another plane-wave PAW code.", "dft": "Plane-wave PAW DFT in VASP 6.6.1, with a cutoff of 500 eV, the Γ point alone, Gaussian smearing of 0.01 eV and a dipole correction. Each gas is one molecule in a box, at the same cutoff. The PAW datasets are VASP's F_GW_new, H_GW, N_GW_new, O_GW_new and Si, whose projectors are applied in real space on slabs. Structures were converged on r²SCAN+rVV10's own forces, to 0.03 eV/Å unless a doubt says otherwise, by our optimiser, in which a learned potential only chooses the next point. Each energy is then a single point from a fresh start, with its total moment held at a whole number. Where a closed shell on a slab had orbitals that polarise easily, or a narrow gap, a start with opposed moments was tried too, and a triplet if that won, if the gap was narrow or, in r²SCAN+rVV10, if one atom had filled and empty levels close together. A molecule with a small gap was tried at other total moments. Other methods began from r²SCAN+rVV10's moments, and on a slab kept an open shell's total. The lowest state is given, and that search can miss a lower one. The values in HSE06-D3(BJ), rev-vdW-DF2 and RPBE are such single points on r²SCAN+rVV10's structures, and not those methods' own minima or saddles. RPBE has no dispersion term, so can put a state that dispersion binds, as it does a large adsorbed molecule, far too high. Short launches in RPBE start each run, seed its spins, and print the charges of r²SCAN+rVV10's orbitals, which they then hold still. Their energies and forces, of which VASP can warn, aren't used. HSE06's exact exchange is on VASP's coarser grid (PRECFOCK = Fast), which by an estimate puts about 1% of such cases off by 0.02 to 0.05 eV, or over 10% of a small value.", "search": "Paths were searched with the potential PET-MAD (PET-MAD-S 1.6, learned from r²SCAN without spin), with D3(BJ) added. From 1 choice of reacting atoms it relaxed 219 poses with the bonds half made, tried to climb from 27 of them to saddles, and drove the bonds from 16 other starts, and found 40 paths, repeats included. 6 of the lowest paths were then tried in DFT. The record gives one that runs downhill from the gas if there is one, and otherwise the lowest, preferring those without side reactions. Each saddle has a negative curvature in DFT, and was followed down on both sides. A lower path, or another reaction altogether, may exist. Any barrier between the gas and the path's start wasn't searched for in DFT. Beside those counts, a second search from 40 new starts, with another learned potential, offered DFT two further paths. The lowest product was also sought by a second search, from new starts.", "clusters": "A value “on a cluster” is the slab's in HSE06-D3(BJ), plus the named method's less HSE06-D3(BJ)'s on H6F3NOSi2, which is cut from each structure around the reacting atoms, with H on its 3 cut bonds. A gas is its own cluster. Those runs are PySCF's, all-electron and scalar-relativistic (X2C), with density fitting and no counterpoise correction. The functionals are in x2c-TZVPPall with added diffuse functions, and the VV10 and rVV10 terms are evaluated on densities that were converged without them. CCSD(T) is on restricted Hartree–Fock orbitals in x2c-TZVPPall, with a frozen core, and without the empty natural orbitals that MP2 and HSE06 hardly fill. MP2 adds those orbitals and the step to x2c-QZVPPall with diffuse functions, without extrapolating. Whatever the cluster leaves out, such as most of a molecule's binding by dispersion, stays the hybrid's. As a test of the cut, the change from r²SCAN+rVV10 to HSE06-D3(BJ) in the barrier differs by 0.03 eV between cluster and slab, or 2% of that value. In six steps of deposition, ωB97M-V's values on a cluster lay a mean 0.07 eV (6%) from its values on the whole slab in our DFT code, mostly binding more, and 0.19 eV (25%) for one adsorption.", "zero_point_terms": "They are harmonic, from the vibrations of 10 atoms at and around the reacting bonds, with all the others held. DFT's are from central differences of 0.03 Å, which soften the turning of an X–H, so that a free H₂'s or HF's reads up to about 200i cm⁻¹. "}, "known_errors": ["Where 17 saddles from the same search were set against experiments, mostly for small molecules on silicon and metals, r²SCAN+rVV10's energy from the gas was off by 0.38 eV on average (70% of their mean size), and too low in 16. Against seven measured activation energies of eliminations from silanes, halodisilanes and germanes in the gas, r²SCAN+rVV10 with zero-point terms was off by 0.18 eV on average (8%), and missed our mark on the changes between like reactions (0.28 eV off, or about 100% of their mean size). On those molecules ωB97M-V (7%) and CCSD(T) (5%) met our marks. The highest step of one atom's removal didn't predict the measured activation energies of eight whole etches of Si and SiO₂, and missed our mark. Three of those, all by halogens or their atoms, had a stage for which no path to a stable product was found, and the other five were off by 0.8 eV on average (about 80%). These checks, and any counts of repeated searches, are from calculations in our DFT code, another code. The quickest 26 of 28 steps that were searched afresh in both codes had the same sort of outcome, though in one a search found only a part of the path. Their r²SCAN+rVV10 barriers and other energies differed by a mean 0.018 eV (under 2%), and by at most 0.05 eV but for two reaction energies (0.13 and 0.28 eV), whose searches probably found different products. The other 2 weren't compared.", "In a random 44 steps with a whole barrier, a harder search from another seed moved that by a mean 0.04 eV (3%), and lowered no highest saddle by over 0.05 eV, but in two it found only a barrier 0.3 or 0.5 eV (5 or 48%) higher. Of eight with a partial or stray path, it lowered one by 1.05 eV (75% of those barriers' mean). Of 11 with no barrier, it gave a saddle in one. ", "Energies are electronic ones, extrapolated to no smearing, with no zero-point, thermal or entropy terms and no spin–orbit coupling. They hold for this slab and coverage, and the slab's size wasn't varied for this case.", "A surface that earlier steps prepared may not be in its lowest form. "], "doubts": ["This is one patch of 1.5 nm² of one glass, whose sites differ from each other and from other patches'. It has strained small rings, and hollows about 5 Å deep.", "Some of these results are doubtful; see the notes after them."], "reacting_bonds": {"mechanism_searched": "The reacting Si atom gains NH₂, and the O atom from which it parts gains H.", "site_and_mechanism": "directly", "bonds_to_form": ["Si74–N105", "O78–H106"], "bonds_to_break": ["N105–H106", "Si74–O78"]}, "outcome": "One saddle was found on the path.", "values": [{"quantity": "barrier", "definition": "The energy of the saddle less that of the adsorbed complex. The path itself starts 0.68 eV above the latter, and no barrier between those two was calculated.", "eV": {"r²SCAN+rVV10": 1.72, "CCSD(T) on a cluster": 1.78, "HSE06-D3(BJ)": 1.7, "rev-vdW-DF2": 1.57, "RPBE": 1.54, "ωB97M-V on a cluster": 1.77}, "agreement": "The slab's 3 methods with dispersion span 0.15 eV, or 9% of r²SCAN+rVV10's value.", "zero_point_term_to_add_eV": {"r²SCAN+rVV10": -0.08}}, {"quantity": "saddle's energy from the gas", "definition": "The energy of the saddle less that of the reactants apart. It's negative where the saddle lies below the gas's level.", "eV": {"r²SCAN+rVV10": 0.76, "CCSD(T) on a cluster": 0.95, "HSE06-D3(BJ)": 0.78, "rev-vdW-DF2": 0.65, "RPBE": 1.12, "ωB97M-V on a cluster": 0.84}, "agreement": "The slab's 3 methods with dispersion agree on the sign, and span 0.13 eV, or 17% of r²SCAN+rVV10's value. RPBE, without dispersion, has the same sign as r²SCAN+rVV10.", "zero_point_term_to_add_eV": {"r²SCAN+rVV10": 0.08}}, {"quantity": "reverse barrier", "definition": "The energy of the saddle less that of the path's end.", "eV": {"r²SCAN+rVV10": 0.73, "CCSD(T) on a cluster": 0.84, "HSE06-D3(BJ)": 0.8, "rev-vdW-DF2": 0.69, "RPBE": 0.95, "ωB97M-V on a cluster": 0.79}, "agreement": "The slab's 3 methods with dispersion span 0.11 eV, or 15% of r²SCAN+rVV10's value.", "zero_point_term_to_add_eV": {"r²SCAN+rVV10": 0.0}}, {"quantity": "adsorption energy", "definition": "The energy of the adsorbed complex less that of the reactants apart. It's negative where the gas binds, before it reacts. Only places near the reacting sites were searched.", "eV": {"r²SCAN+rVV10": -0.96, "CCSD(T) on a cluster": -0.84, "HSE06-D3(BJ)": -0.92, "rev-vdW-DF2": -0.91, "RPBE": -0.43, "ωB97M-V on a cluster": -0.92}, "agreement": "The slab's 3 methods with dispersion agree on the sign, and span 0.05 eV, or 5% of r²SCAN+rVV10's value. RPBE, without dispersion, has the same sign as r²SCAN+rVV10.", "zero_point_term_to_add_eV": {"r²SCAN+rVV10": 0.16}}, {"quantity": "reaction energy", "definition": "The energy of the products apart less that of the reactants apart. It's negative where the step releases energy. The surface after was relaxed from this path's end, and may not be in its lowest form.", "eV": {"r²SCAN+rVV10": 0.56, "CCSD(T) on a cluster": 0.6, "HSE06-D3(BJ)": 0.52, "rev-vdW-DF2": 0.45, "RPBE": 0.25, "ωB97M-V on a cluster": 0.54}, "agreement": "The slab's 3 methods with dispersion agree on the sign, and span 0.11 eV, or 20% of r²SCAN+rVV10's value. RPBE, without dispersion, has the same sign as r²SCAN+rVV10.", "zero_point_term_to_add_eV": {"r²SCAN+rVV10": 0.01}}, {"quantity": "reaction energy before anything leaves", "definition": "The energy of the path's end less that of the reactants apart.", "eV": {"r²SCAN+rVV10": 0.03, "CCSD(T) on a cluster": 0.11, "HSE06-D3(BJ)": -0.02, "rev-vdW-DF2": -0.03, "RPBE": 0.16, "ωB97M-V on a cluster": 0.05}, "agreement": "The slab's 3 methods with dispersion lie on both sides of zero, and span 0.06 eV.", "zero_point_term_to_add_eV": {"r²SCAN+rVV10": 0.08}}, {"quantity": "desorption energy of what leaves", "definition": "The energy of the products apart less that of the path's end. It includes the surface's relaxation afterwards, and no barrier to it was searched for.", "eV": {"r²SCAN+rVV10": 0.53, "CCSD(T) on a cluster": 0.49, "HSE06-D3(BJ)": 0.55, "rev-vdW-DF2": 0.49, "RPBE": 0.09, "ωB97M-V on a cluster": 0.49}, "agreement": "The slab's 3 methods with dispersion agree on the sign, and span 0.06 eV, or 11% of r²SCAN+rVV10's value. RPBE, without dispersion, has the same sign as r²SCAN+rVV10.", "zero_point_term_to_add_eV": {"r²SCAN+rVV10": -0.07}}], "rate_constants": {"about": "log₁₀ of rates in s⁻¹ over one saddle at one site, by harmonic transition-state theory. Each takes its method's energies, and r²SCAN+rVV10's quantum vibrations of the atoms that the zero-point terms cover, with those under 50 cm⁻¹ raised to that. The spread is that of the methods with dispersion. It isn't the whole error, since tunnelling, other paths, anharmonic motion and the other atoms' entropy are left out. None is given where a barrier is too low for the theory, or from a molecule that the method binds by under 3kT. They haven't been checked against measurements, and aren't rates of growth or etching.", "tables": [{"of": "From the gas over the saddle. It's for a free site and an ideal gas at 1 Torr, and holds while adsorbed molecules mostly desorb again. None is given where they would mostly fill the site.", "rates": [{"celsius": 250, "log10_per_second": {"r²SCAN+rVV10": -6.2, "CCSD(T) on a cluster": -8.0, "HSE06-D3(BJ)": -6.5, "rev-vdW-DF2": -5.2, "RPBE": -9.7, "ωB97M-V on a cluster": -7.1}, "spread_in_decades": 2.8}, {"celsius": 600, "log10_per_second": {"r²SCAN+rVV10": -3.1, "CCSD(T) on a cluster": -4.1, "HSE06-D3(BJ)": -3.2, "rev-vdW-DF2": -2.5, "RPBE": -5.1, "ωB97M-V on a cluster": -3.5}, "spread_in_decades": 1.6}]}, {"of": "From the adsorbed complex over the saddle. The molecule can desorb instead, so this doesn't rank gases by how readily they react.", "rates": [{"celsius": 25, "log10_per_second": {"r²SCAN+rVV10": -14.8, "CCSD(T) on a cluster": -15.9, "HSE06-D3(BJ)": -14.5, "rev-vdW-DF2": -12.3, "RPBE": -11.8, "ωB97M-V on a cluster": -15.6}, "spread_in_decades": 3.6}, {"celsius": 250, "log10_per_second": {"r²SCAN+rVV10": -2.8, "CCSD(T) on a cluster": -3.4, "HSE06-D3(BJ)": -2.6, "rev-vdW-DF2": -1.3, "RPBE": -1.1, "ωB97M-V on a cluster": -3.3}, "spread_in_decades": 2.1}, {"celsius": 600, "log10_per_second": {"r²SCAN+rVV10": 3.6, "CCSD(T) on a cluster": 3.2, "HSE06-D3(BJ)": 3.7, "rev-vdW-DF2": 4.5, "RPBE": 4.6, "ωB97M-V on a cluster": 3.3}, "spread_in_decades": 1.3}]}, {"of": "Backwards from the path's end over the saddle. The molecule can desorb instead, so this doesn't rank gases by how readily they react.", "rates": [{"celsius": 25, "log10_per_second": {"r²SCAN+rVV10": -0.1, "CCSD(T) on a cluster": -2.0, "HSE06-D3(BJ)": -1.4, "rev-vdW-DF2": 0.6, "RPBE": null, "ωB97M-V on a cluster": -1.2}, "spread_in_decades": 2.6}, {"celsius": 250, "log10_per_second": {"r²SCAN+rVV10": 5.2, "CCSD(T) on a cluster": 4.1, "HSE06-D3(BJ)": 4.4, "rev-vdW-DF2": 5.5, "RPBE": null, "ωB97M-V on a cluster": 4.5}, "spread_in_decades": 1.4}, {"celsius": 600, "log10_per_second": {"r²SCAN+rVV10": 7.9, "CCSD(T) on a cluster": 7.3, "HSE06-D3(BJ)": 7.5, "rev-vdW-DF2": 8.1, "RPBE": null, "ωB97M-V on a cluster": 7.5}, "spread_in_decades": 0.8}]}]}, "notes": ["A separate search over sites and conformers found no product of this equation alone that lies more than 0.05 eV below this path's."], "states": {"about": "All of these are r²SCAN+rVV10's, unless a key names another method. An atom's number is its place in the cell, and a bonded neighbour is any atom within about 1.3 times the sum of the covalent radii, which at a saddle can be a mere contact. Energies count from the surface before the step, with any arriving gas far away. An imaginary wavenumber is from DFT's curvature along a direction that the optimiser's model gave, so its size is roughly a lower limit. Stiff vibrations are the harmonic ones above 1300 cm⁻¹, of the atoms around the reacting bonds alone. A slab's gap and edges are those of the whole thin slab at its k-points, surface states and underside included, so they aren't the material's own. Where a molecule has no bound empty level, its LUMO is a state of its box. The dipole is the whole cell's, and is positive where its positive end is on top. Bader's charges are from VASP's smooth valence density, in basins that critic2 found, and in tests lay up to 0.23 e from those of our DFT code (about 6% of Si's, and 10% of H's). ", "in_order": [{"state": "the surface before the step", "is": "a minimum", "lengths_Å": {"Si74–O78": 1.6}, "bonded_neighbours_Å": {"Si74": "F100 1.56, F103 1.57, F101 1.57, O78 1.60", "O78": "Si74 1.60, Si71 1.63"}, "bader_charges_e": {"Si74": 3.28, "O78": -1.62}, "gap_eV": {"r²SCAN+rVV10": 6.43, "HSE06-D3(BJ)": 7.52}, "band_edges_from_the_vacuum_eV": {"r²SCAN+rVV10": {"highest_filled": -8.19, "lowest_empty": -1.76}, "HSE06-D3(BJ)": {"highest_filled": -9.15, "lowest_empty": -1.62}}, "dipole_e_Å": -0.34, "angles_deg": {"Si74–O78–Si71": 142}}, {"state": "the arriving gas", "is": "a molecule of NH₃", "lengths_Å": {"N105–H106": 1.01}, "stiff_vibrations_per_cm": [1663, 1665, 3449, 3570, 3574], "bonded_neighbours_Å": {"N105": "H107 1.01, H106 1.01, H108 1.01", "H106": "N105 1.01"}, "bader_charges_e": {"N105": -1.23, "H106": 0.41}, "homo_lumo_gap_eV": {"r²SCAN+rVV10": 6.21, "HSE06-D3(BJ)": 6.75}}, {"state": "the adsorbed complex", "is": "a minimum off the path, the lowest that was found with the gas whole, which may lie at another site", "energy_eV": -0.96, "lengths_Å": {"N105–H106": 1.02, "N105–Si74": 1.96, "H108–O77": 1.9}, "stiff_vibrations_per_cm": [1347, 1631, 1666, 3270, 3486, 3552], "bonded_neighbours_Å": {"Si74": "F101 1.59, F100 1.63, F103 1.67, O78 1.64, N105 1.96", "O77": "H104 0.98, Si69 1.62", "N105": "H107 1.02, H106 1.02, H108 1.03, Si74 1.96", "H106": "N105 1.02", "H108": "N105 1.03"}, "bader_charges_e": {"Si74": 3.27, "O77": -1.51, "N105": -1.43, "H106": 0.5, "H108": 0.54, "sum over the atoms from the gas": 0.08}, "gap_eV": {"r²SCAN+rVV10": 6.41, "HSE06-D3(BJ)": 7.53}, "dipole_e_Å": -0.1}, {"state": "the path's start", "is": "a minimum", "energy_eV": -0.28, "lengths_Å": {"Si74–N105": 1.86, "O78–H106": 2.44, "N105–H106": 1.02, "Si74–O78": 1.76}}, {"state": "the saddle", "is": "a saddle", "energy_eV": 0.76, "lengths_Å": {"Si74–N105": 1.76, "O78–H106": 1.63, "N105–H106": 1.07, "Si74–O78": 2.68}, "angles_deg": {"H106–N105–Si74": 99, "O78–Si74–N105": 65, "N105–H106–O78": 135, "Si74–O78–H106": 55}, "stiff_vibrations_per_cm": [1333, 1521, 1623, 2742, 3077, 3234], "bonded_neighbours_Å": {"Si74": "F103 1.56, F100 1.56, F101 1.58, N105 1.76", "O78": "Si71 1.58", "N105": "H108 1.03, H107 1.04, H106 1.07, Si74 1.76", "H106": "N105 1.07"}, "bader_charges_e": {"Si74": 3.25, "O78": -1.53, "N105": -1.68, "H106": 0.57}, "gap_eV": {"r²SCAN+rVV10": 5.55, "HSE06-D3(BJ)": 6.56}, "dipole_e_Å": -0.21}, {"state": "the path's end", "is": "a minimum", "energy_eV": 0.03, "lengths_Å": {"Si74–N105": 1.69, "O78–H106": 0.99, "N105–H106": 1.75, "Si74–O78": 3.97}, "stiff_vibrations_per_cm": [1596, 3153, 3374, 3487], "bonded_neighbours_Å": {"Si74": "F103 1.57, F100 1.57, F101 1.59, N105 1.69", "O78": "H106 0.99, Si71 1.62", "N105": "H108 1.02, H107 1.02, Si74 1.69", "H106": "O78 0.99"}, "bader_charges_e": {"Si74": 3.24, "O78": -1.49, "N105": -1.71, "H106": 0.67}, "gap_eV": {"r²SCAN+rVV10": 6.44, "HSE06-D3(BJ)": 7.43}, "dipole_e_Å": -0.38}, {"state": "the surface after the step", "is": "a minimum", "lengths_Å": {"O78–H106": 0.98}, "stiff_vibrations_per_cm": [3523], "bonded_neighbours_Å": {"O78": "H106 0.98, Si71 1.62", "H106": "O78 0.98"}, "bader_charges_e": {"O78": -1.51, "H106": 0.7}, "gap_eV": {"r²SCAN+rVV10": 6.46, "HSE06-D3(BJ)": 7.56}, "band_edges_from_the_vacuum_eV": {"r²SCAN+rVV10": {"highest_filled": -8.0, "lowest_empty": -1.54}, "HSE06-D3(BJ)": {"highest_filled": -8.95, "lowest_empty": -1.39}}, "dipole_e_Å": -0.18}, {"state": "the leaving gas", "is": "a molecule of SiNH₂F₃", "lengths_Å": {"Si74–N105": 1.67}, "stiff_vibrations_per_cm": [1576, 3577, 3667], "bonded_neighbours_Å": {"Si74": "F100 1.57, F103 1.57, F101 1.58, N105 1.67", "N105": "H107 1.01, H108 1.01, Si74 1.67"}, "bader_charges_e": {"Si74": 3.25, "N105": -1.7}, "homo_lumo_gap_eV": {"r²SCAN+rVV10": 6.94, "HSE06-D3(BJ)": 7.48}}]}, "structures": {"about": "Positions in Å of the reacting groups and the atoms that hold them, with the vacuum along +z. The minima and saddles are r²SCAN+rVV10's. The slab is periodic in its plane, so two bonded atoms may be printed a cell apart.", "the path's start": "Si71 10.79 0.28 14.58; Si74 9.21 1.48 16.92; O78 9.61 0.30 15.68; F100 10.77 1.66 17.31; F101 8.76 2.69 17.93; F103 8.25 0.41 17.61; N105 8.54 2.52 15.53; H106 9.16 2.50 14.72; H107 7.68 2.05 15.20; H108 8.32 3.49 15.75", "the saddle": "Si71 10.65 0.27 14.60; Si74 8.58 1.95 17.48; O78 9.38 0.27 15.55; F100 10.12 1.96 17.72; F101 7.99 3.10 18.38; F103 7.87 0.63 17.92; N105 8.14 2.43 15.85; H106 8.78 1.76 15.30; H107 7.21 2.05 15.56; H108 8.20 3.43 15.63", "the path's end": "Si71 10.74 0.23 14.54; Si74 8.39 2.84 18.14; O78 9.52 0.01 15.59; F100 9.87 2.95 18.64; F101 7.77 4.30 18.27; F103 7.59 1.90 19.10; N105 8.31 2.26 16.56; H106 9.17 0.82 16.05; H107 7.44 1.82 16.25; H108 8.59 2.93 15.85"}, "notes_on_the_results": {"doubts": ["The path's start lies 0.68 eV above the adsorbed complex. No path up to it was converged, so a higher saddle may lie there."]}, "run_times": ["search for the lowest product with the learned potential PET-MAD and D3(BJ), 3 runs (102 to 108 atoms): 510 to 700 s each on 16 vCPUs (AMD EPYC).", "relaxations with the learned potential PET-MAD and D3(BJ) (104 atoms): 685 s on 8 vCPUs (Intel Xeon).", "search for the step's paths with the learned potential PET-MAD and D3(BJ) (108 atoms): 4,114 s on 16 vCPUs (AMD EPYC).", "starts for a second search with the learned potential PET-MAD and D3(BJ) (108 atoms): 544 s on 8 vCPUs (AMD EPYC).", "searches for saddles and their ends with a learned potential, and not DFT (108 atoms): 96 s on one shared H100.", "single points on a second search's paths with the learned potential PET-MAD and D3(BJ) (108 atoms): 278 s on 4 vCPUs (AMD EPYC).", "first guesses at the step's saddles with the learned potential PET-MAD and D3(BJ) (108 atoms): 504 s on 16 vCPUs (AMD EPYC).", "relaxations with a learned potential, and not DFT (101 atoms): 26 s on one shared H100.", "checks of the proposed structures with the learned potential PET-MAD and D3(BJ) (108 atoms): 63 s on 8 vCPUs (Intel Xeon).", "single points of a molecule or a capped cluster in HSE06-D3(BJ), ωB97M-V, r²SCAN+rVV10, in a triple-zeta basis, in PySCF, 7 runs (4 to 13 atoms): 16 to 74 s each on 8 vCPUs (AMD EPYC).", "CCSD(T) of a molecule or a capped cluster in a triple-zeta basis, with MP2 in a quadruple-zeta one, in PySCF, 4 runs (4 to 9 atoms): 10 to 114 s each on 8 vCPUs (AMD EPYC).", "CCSD(T) of a molecule or a capped cluster in a triple-zeta basis, with MP2 in a quadruple-zeta one, in PySCF, 3 runs (13 atoms): 176 to 226 s each on 16 vCPUs (AMD EPYC)."]}